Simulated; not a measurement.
{"material": "amorphous In₀.₇B₀.₃O₁.₀₉N₀.₂₇ on 4H-SiC", "family": "amorphous insulators on GaN and silicon carbide", "design": {"channel": "4H-SiC", "host": "In", "guest": "B", "share": 0.3, "nitrogen": 0.2}, "what": "one periodic stack of amorphous In₀.₇B₀.₃O₁.₀₉N₀.₂₇ and 4H-SiC(0001), with two interfaces", "formula": "In35B15C120H24N16O63Si120", "method": "Quenched from the melt with the learned potential PET-MAD, and partly relaxed in r²SCAN with the channel's inner planes held. The barriers use this stack's line-up, HSE06 edges for the channel, and dielectric-dependent PBE0 edges for the vibrating glass. The channel is two mirrored halves, whose backs are capped with hydrogen and face each other across a gap.", "check_against_measurements": {"summary": "Barriers for holes were compared with 18 photoemission values from three groups, mostly of simple oxides on GaN. A change of insulator within one group's values was 0.63 eV off, against 1.03 eV for predicting no change, but among the metal oxides alone it was hardly better than predicting no change. Barriers for electrons failed the same check (1.6 eV off, no better than no change), and oxynitrides, the interface's own dipole and the other properties are unchecked.", "properties": {"barrier for holes": {"bar": "missed, with an error in a change of 0.63 eV, where 0.5 was allowed and predicting no change gives 1.03", "least_change_taken_as_resolved": "0.65 eV"}}, "failed": {"barrier for electrons": "an error in a change of 1.63 eV, against a bar of 0.50 and 1.60 for predicting no change"}}, "caveats": ["By our own rule, a cell is partly crystallised if its cations' strongest Bragg peak is over half a perfect crystal's. Glassy ones have 0.15 to 0.4 of it, and some lie between.", "The hybrid's gaps of these glasses can miss those of real films by about 2 eV either way. Silica's is 9.9 eV against a measured 8.9 (Afanas'ev and Stesmans, 2000), and MgO's barriers on GaN are 2.3 eV for holes and 0.1 for electrons, against a measured 1.2 and 2.8 (Supardan and colleagues, 2019)."], "caution": "Some of these results are doubtful; see the notes after them.", "quench_ps": 13.8, "partly_crystallised": false, "strongest_bragg_peak_of_the_cations": 0.259, "barriers_ev": {"electrons": -0.65, "holes": 0.415}, "r2scan_gap_at_one_k_point_ev": 0.132, "largest_force_left_ev_angstrom": 0.162, "structure_from_learned_potential": {"lattice_angstrom": [[9.228, 5.328, 0.0], [-9.228, 5.328, 0.0], [0.0, 0.0, 46.969]], "sites_fractional": [["Si", 0.9959, 0.4996, 0.5848], ["Si", 0.1653, 0.8337, 0.576], ["Si", 0.997, 0.0006, 0.5845], ["Si", 0.1663, 0.3366, 0.5836], ["Si", 0.3329, 0.6687, 0.5843], ["Si", 0.3304, 0.1661, 0.5831], ["Si", 0.4967, 0.5005, 0.5823], ["Si", 0.6647, 0.8331, 0.5849], ["Si", 0.4974, 0.0069, 0.5875], ["Si", 0.6653, 0.3371, 0.5842], ["Si", 0.8316, 0.6646, 0.585], ["Si", 0.8307, 0.167, 0.5841], ["C", 0.1651, 0.6664, 0.57], ["C", 0.3327, 0.0006, 0.5696], ["C", 0.1643, 0.1671, 0.5704], ["C", 0.331, 0.5025, 0.5692], ["C", 0.4992, 0.8384, 0.5718], ["C", 0.4962, 0.3328, 0.5697], ["C", 0.6673, 0.6678, 0.5701], ["C", 0.8311, 0.9992, 0.5702], ["C", 0.664, 0.1679, 0.5708], ["C", 0.833, 0.5018, 0.57], ["C", 0.9978, 0.8337, 0.5703], ["C", 0.9984, 0.3346, 0.5702], ["Si", 0.1665, 0.6656, 0.5294], ["Si", 0.3346, 0.0006, 0.5293], ["Si", 0.166, 0.1672, 0.5303], ["Si", 0.3335, 0.5004, 0.5298], ["Si", 0.5007, 0.8351, 0.5311], ["Si", 0.4994, 0.3338, 0.53], ["Si", 0.6664, 0.6664, 0.5303], ["Si", 0.8326, 0.9998, 0.5304], ["Si", 0.6662, 0.1664, 0.5308], ["Si", 0.8328, 0.4998, 0.5303], ["Si", 0.9986, 0.8333, 0.5295], ["Si", 0.9992, 0.3333, 0.5304], ["C", 0.1667, 0.5, 0.5166], ["C", 0.3333, 0.8333, 0.5166], ["C", 0.1667, 1.0, 0.5166], ["C", 0.3333, 0.3333, 0.5166], ["C", 0.5, 0.6667, 0.5166], ["C", 0.5, 0.1667, 0.5166], ["C", 0.6667, 0.5, 0.5166], ["C", 0.8333, 0.8333, 0.5166], ["C", 0.6667, 1.0, 0.5166], ["C", 0.8333, 0.3333, 0.5166], ["C", 0.0, 0.6667, 0.5166], ["C", 0.0, 0.1667, 0.5166], ["Si", 0.1667, 0.5, 0.4762], ["Si", 0.3333, 0.8333, 0.4762], ["Si", 0.1667, 1.0, 0.4762], ["Si", 0.3333, 0.3333, 0.4762], ["Si", 0.5, 0.6667, 0.4762], ["Si", 0.5, 0.1667, 0.4762], ["Si", 0.6667, 0.5, 0.4762], ["Si", 0.8333, 0.8333, 0.4762], ["Si", 0.6667, 1.0, 0.4762], ["Si", 0.8333, 0.3333, 0.4762], ["Si", 0.0, 0.6667, 0.4762], ["Si", 0.0, 0.1667, 0.4762], ["C", 0.1667, 0.6667, 0.4628], ["C", 0.3333, 0.0, 0.4628], ["C", 0.1667, 0.1667, 0.4628], ["C", 0.3333, 0.5, 0.4628], ["C", 0.5, 0.8333, 0.4628], ["C", 0.5, 0.3333, 0.4628], ["C", 0.6667, 0.6667, 0.4628], ["C", 0.8333, 0.0, 0.4628], ["C", 0.6667, 0.1667, 0.4628], ["C", 0.8333, 0.5, 0.4628], ["C", 0.0, 0.8333, 0.4628], ["C", 0.0, 0.3333, 0.4628], ["Si", 0.1667, 0.6667, 0.4226], ["Si", 0.3333, 0.0, 0.4226], ["Si", 0.1667, 0.1667, 0.4226], ["Si", 0.3333, 0.5, 0.4226], ["Si", 0.5, 0.8333, 0.4226], ["Si", 0.5, 0.3333, 0.4226], ["Si", 0.6667, 0.6667, 0.4226], ["Si", 0.8333, 0.0, 0.4226], ["Si", 0.6667, 0.1667, 0.4226], ["Si", 0.8333, 0.5, 0.4226], ["Si", 0.0, 0.8333, 0.4226], ["Si", 0.0, 0.3333, 0.4226], ["C", 1.0, 0.5, 0.4093], ["C", 0.1667, 0.8333, 0.4093], ["C", 0.0, 0.0, 0.4093], ["C", 0.1667, 0.3333, 0.4093], ["C", 0.3333, 0.6667, 0.4093], ["C", 0.3333, 0.1667, 0.4093], ["C", 0.5, 0.5, 0.4093], ["C", 0.6667, 0.8333, 0.4093], ["C", 0.5, 1.0, 0.4093], ["C", 0.6667, 0.3333, 0.4093], ["C", 0.8333, 0.6667, 0.4093], ["C", 0.8333, 0.1667, 0.4093], ["Si", 1.0, 0.5, 0.369], ["Si", 0.1667, 0.8333, 0.369], ["Si", 0.0, 0.0, 0.369], ["Si", 0.1667, 0.3333, 0.369], ["Si", 0.3333, 0.6667, 0.369], ["Si", 0.3333, 0.1667, 0.369], ["Si", 0.5, 0.5, 0.369], ["Si", 0.6667, 0.8333, 0.369], ["Si", 0.5, 1.0, 0.369], ["Si", 0.6667, 0.3333, 0.369], ["Si", 0.8333, 0.6667, 0.369], ["Si", 0.8333, 0.1667, 0.369], ["C", 0.1667, 0.6667, 0.3556], ["C", 0.3333, 0.0, 0.3556], ["C", 0.1667, 0.1667, 0.3556], ["C", 0.3333, 0.5, 0.3556], ["C", 0.5, 0.8333, 0.3556], ["C", 0.5, 0.3333, 0.3556], ["C", 0.6667, 0.6667, 0.3556], ["C", 0.8333, 0.0, 0.3556], ["C", 0.6667, 0.1667, 0.3556], ["C", 0.8333, 0.5, 0.3556], ["C", 0.0, 0.8333, 0.3556], ["C", 0.0, 0.3333, 0.3556], ["H", 0.1667, 0.6667, 0.3328], ["H", 0.3333, 0.0, 0.3328], ["H", 0.1667, 0.1667, 0.3328], ["H", 0.3333, 0.5, 0.3328], ["H", 0.5, 0.8333, 0.3328], ["H", 0.5, 0.3333, 0.3328], ["H", 0.6667, 0.6667, 0.3328], ["H", 0.8333, 0.0, 0.3328], ["H", 0.6667, 0.1667, 0.3328], ["H", 0.8333, 0.5, 0.3328], ["H", 0.0, 0.8333, 0.3328], ["H", 0.0, 0.3333, 0.3328], ["Si", 0.0018, 0.503, 0.9971], ["Si", 0.1722, 0.8381, 0.0011], ["Si", 0.9994, 0.998, 0.0013], ["Si", 0.1638, 0.3338, 0.9994], ["Si", 0.3359, 0.6676, 0.9988], ["Si", 0.3385, 0.1719, 0.9998], ["Si", 0.5024, 0.5036, 0.0003], ["Si", 0.6697, 0.8324, 0.0], ["Si", 0.4945, 0.9986, 0.9995], ["Si", 0.6682, 0.3405, 0.0007], ["Si", 0.8396, 0.6736, 0.0034], ["Si", 0.823, 0.1628, 0.9981], ["C", 0.1688, 0.6679, 0.0122], ["C", 0.3345, 0.0045, 0.0141], ["C", 0.1673, 0.1676, 0.0121], ["C", 0.3328, 0.4999, 0.0127], ["C", 0.5021, 0.8345, 0.0128], ["C", 0.501, 0.3374, 0.0138], ["C", 0.6688, 0.6674, 0.0143], ["C", 0.834, 0.0015, 0.0131], ["C", 0.6618, 0.168, 0.0125], ["C", 0.8376, 0.5042, 0.0133], ["C", 0.0058, 0.8373, 0.0148], ["C", 0.9957, 0.3325, 0.0117], ["Si", 0.1669, 0.6663, 0.053], ["Si", 0.3339, 0.0011, 0.0539], ["Si", 0.1667, 0.1669, 0.0533], ["Si", 0.333, 0.5001, 0.0533], ["Si", 0.5003, 0.8336, 0.0532], ["Si", 0.5, 0.3338, 0.0538], ["Si", 0.6665, 0.6666, 0.0541], ["Si", 0.8333, 0.0008, 0.0534], ["Si", 0.6658, 0.1667, 0.0531], ["Si", 0.8345, 0.5003, 0.0536], ["Si", 0.0014, 0.8342, 0.0546], ["Si", 0.9989, 0.3333, 0.0526], ["C", 0.1667, 0.5, 0.0669], ["C", 0.3333, 0.8333, 0.0669], ["C", 0.1667, 1.0, 0.0669], ["C", 0.3333, 0.3333, 0.0669], ["C", 0.5, 0.6667, 0.0669], ["C", 0.5, 0.1667, 0.0669], ["C", 0.6667, 0.5, 0.0669], ["C", 0.8333, 0.8333, 0.0669], ["C", 0.6667, 1.0, 0.0669], ["C", 0.8333, 0.3333, 0.0669], ["C", 0.0, 0.6667, 0.0669], ["C", 0.0, 0.1667, 0.0669], ["Si", 0.1667, 0.5, 0.1072], ["Si", 0.3333, 0.8333, 0.1072], ["Si", 0.1667, 1.0, 0.1072], ["Si", 0.3333, 0.3333, 0.1072], ["Si", 0.5, 0.6667, 0.1072], ["Si", 0.5, 0.1667, 0.1072], ["Si", 0.6667, 0.5, 0.1072], ["Si", 0.8333, 0.8333, 0.1072], ["Si", 0.6667, 1.0, 0.1072], ["Si", 0.8333, 0.3333, 0.1072], ["Si", 0.0, 0.6667, 0.1072], ["Si", 0.0, 0.1667, 0.1072], ["C", 0.1667, 0.6667, 0.1206], ["C", 0.3333, 0.0, 0.1206], ["C", 0.1667, 0.1667, 0.1206], ["C", 0.3333, 0.5, 0.1206], ["C", 0.5, 0.8333, 0.1206], ["C", 0.5, 0.3333, 0.1206], ["C", 0.6667, 0.6667, 0.1206], ["C", 0.8333, 0.0, 0.1206], ["C", 0.6667, 0.1667, 0.1206], ["C", 0.8333, 0.5, 0.1206], ["C", 0.0, 0.8333, 0.1206], ["C", 0.0, 0.3333, 0.1206], ["Si", 0.1667, 0.6667, 0.1608], ["Si", 0.3333, 0.0, 0.1608], ["Si", 0.1667, 0.1667, 0.1608], ["Si", 0.3333, 0.5, 0.1608], ["Si", 0.5, 0.8333, 0.1608], ["Si", 0.5, 0.3333, 0.1608], ["Si", 0.6667, 0.6667, 0.1608], ["Si", 0.8333, 0.0, 0.1608], ["Si", 0.6667, 0.1667, 0.1608], ["Si", 0.8333, 0.5, 0.1608], ["Si", 0.0, 0.8333, 0.1608], ["Si", 0.0, 0.3333, 0.1608], ["C", 1.0, 0.5, 0.1741], ["C", 0.1667, 0.8333, 0.1741], ["C", 0.0, 0.0, 0.1741], ["C", 0.1667, 0.3333, 0.1741], ["C", 0.3333, 0.6667, 0.1741], ["C", 0.3333, 0.1667, 0.1741], ["C", 0.5, 0.5, 0.1741], ["C", 0.6667, 0.8333, 0.1741], ["C", 0.5, 1.0, 0.1741], ["C", 0.6667, 0.3333, 0.1741], ["C", 0.8333, 0.6667, 0.1741], ["C", 0.8333, 0.1667, 0.1741], ["Si", 1.0, 0.5, 0.2144], ["Si", 0.1667, 0.8333, 0.2144], ["Si", 0.0, 0.0, 0.2144], ["Si", 0.1667, 0.3333, 0.2144], ["Si", 0.3333, 0.6667, 0.2144], ["Si", 0.3333, 0.1667, 0.2144], ["Si", 0.5, 0.5, 0.2144], ["Si", 0.6667, 0.8333, 0.2144], ["Si", 0.5, 1.0, 0.2144], ["Si", 0.6667, 0.3333, 0.2144], ["Si", 0.8333, 0.6667, 0.2144], ["Si", 0.8333, 0.1667, 0.2144], ["C", 0.1667, 0.6667, 0.2279], ["C", 0.3333, 0.0, 0.2279], ["C", 0.1667, 0.1667, 0.2279], ["C", 0.3333, 0.5, 0.2279], ["C", 0.5, 0.8333, 0.2279], ["C", 0.5, 0.3333, 0.2279], ["C", 0.6667, 0.6667, 0.2279], ["C", 0.8333, 0.0, 0.2279], ["C", 0.6667, 0.1667, 0.2279], ["C", 0.8333, 0.5, 0.2279], ["C", 0.0, 0.8333, 0.2279], ["C", 0.0, 0.3333, 0.2279], ["H", 0.1667, 0.6667, 0.2506], ["H", 0.3333, 0.0, 0.2506], ["H", 0.1667, 0.1667, 0.2506], ["H", 0.3333, 0.5, 0.2506], ["H", 0.5, 0.8333, 0.2506], ["H", 0.5, 0.3333, 0.2506], ["H", 0.6667, 0.6667, 0.2506], ["H", 0.8333, 0.0, 0.2506], ["H", 0.6667, 0.1667, 0.2506], ["H", 0.8333, 0.5, 0.2506], ["H", 0.0, 0.8333, 0.2506], ["H", 0.0, 0.3333, 0.2506], ["In", 0.7694, 0.4846, 0.6511], ["O", 0.7145, 0.2723, 0.6704], ["In", 0.1173, 0.6485, 0.7582], ["O", 0.2121, 0.8414, 0.7301], ["In", 0.5284, 0.1883, 0.6981], ["N", 0.35, 0.4028, 0.7892], ["O", 0.4921, 0.6079, 0.8458], ["O", 0.9279, 0.5395, 0.8516], ["O", 0.4708, 0.6917, 0.9122], ["O", 0.1018, 0.7302, 0.8963], ["O", 0.2069, 0.975, 0.8828], ["O", 0.9914, 0.9907, 0.6187], ["B", 0.9077, 0.0858, 0.8275], ["O", 0.3602, 0.3142, 0.9235], ["O", 0.8288, 0.0079, 0.666], ["In", 0.6947, 0.5481, 0.941], ["In", 0.4634, 0.5182, 0.6995], ["B", 0.2042, 0.8726, 0.9014], ["O", 0.9591, 0.5597, 0.6768], ["In", 0.3328, 0.4919, 0.9377], ["N", 0.3697, 0.1093, 0.6647], ["O", 0.0956, 0.508, 0.7219], ["O", 0.1948, 0.491, 0.9048], ["O", 0.9206, 0.8142, 0.9244], ["O", 0.7105, 0.3271, 0.7277], ["B", 0.316, 0.9166, 0.9512], ["O", 0.0022, 0.5137, 0.6186], ["B", 0.61, 0.7253, 0.9036], ["O", 0.8347, 0.2949, 0.8365], ["O", 0.3084, 0.9104, 0.922], ["O", 0.6371, 0.6115, 0.9029], ["N", 0.9347, 0.6582, 0.7474], ["In", 0.7171, 0.2515, 0.9344], ["B", 0.3519, 0.951, 0.7364], ["O", 0.1863, 0.8559, 0.9659], ["O", 0.072, 0.3656, 0.7617], ["In", 0.0112, 0.7259, 0.7048], ["N", 0.595, 0.6094, 0.7385], ["O", 0.9992, 0.5059, 0.9626], ["N", 0.3493, 0.1461, 0.8115], ["In", 0.0233, 0.5291, 0.9188], ["O", 0.6548, 0.8179, 0.6194], ["O", 0.7646, 0.9789, 0.8213], ["O", 0.3285, 0.1452, 0.617], ["In", 0.6856, 0.7487, 0.8252], ["O", 0.9661, 0.8613, 0.6837], ["O", 0.6449, 0.3309, 0.7852], ["In", 0.975, 0.0356, 0.7058], ["O", 0.5602, 0.9938, 0.6916], ["O", 0.2747, 0.318, 0.8638], ["N", 0.0965, 0.4427, 0.8456], ["In", 0.7417, 0.53, 0.8727], ["O", 0.1619, 0.3317, 0.9641], ["B", 0.2464, 0.0093, 0.8122], ["O", 0.6756, 0.8166, 0.9657], ["O", 0.9879, 0.9724, 0.9657], ["In", 0.6072, 0.1523, 0.7581], ["O", 0.1724, 0.3421, 0.6179], ["In", 0.1564, 0.5159, 0.6478], ["In", 0.3617, 0.8227, 0.8095], ["B", 0.656, 0.9732, 0.7996], ["O", 0.781, 0.6915, 0.794], ["O", 0.5569, 0.0224, 0.8114], ["In", 0.419, 0.3767, 0.8289], ["O", 0.7035, 0.8681, 0.8999], ["In", 0.0668, 0.2801, 0.8767], ["In", 0.3092, 0.5991, 0.8663], ["O", 0.5094, 0.5099, 0.965], ["In", 0.4309, 0.6065, 0.7666], ["O", 0.0542, 0.1261, 0.9069], ["O", 0.6601, 0.3512, 0.6175], ["N", 0.4829, 0.0298, 0.6233], ["O", 0.8423, 0.6738, 0.6191], ["B", 0.9484, 0.4238, 0.8441], ["O", 0.3252, 0.6587, 0.6183], ["B", 0.152, 0.4367, 0.7371], ["In", 0.8925, 0.3475, 0.7005], ["In", 0.2969, 0.1986, 0.7666], ["O", 0.6733, 0.3656, 0.9661], ["O", 0.2969, 0.7762, 0.8517], ["O", 0.3975, 0.2974, 0.6956], ["In", 0.6204, 0.2351, 0.8253], ["O", 0.8338, 0.1624, 0.6182], ["In", 0.544, 0.8639, 0.9428], ["B", 0.5411, 0.9065, 0.7146], ["O", 0.729, 0.0672, 0.7762], ["B", 0.4105, 0.2376, 0.9388], ["O", 0.0191, 0.331, 0.6683], ["O", 0.3557, 0.1808, 0.965], ["B", 0.3016, 0.1861, 0.6772], ["N", 0.5603, 0.3401, 0.8563], ["O", 0.5011, 0.2081, 0.9221], ["O", 0.7978, 0.4746, 0.9133], ["In", 0.9183, 0.9261, 0.8877], ["O", 0.9528, 0.0792, 0.8543], ["N", 0.1504, 0.8651, 0.8088], ["In", 0.3691, 0.2106, 0.8839], ["O", 0.1605, 0.1558, 0.6754], ["O", 0.5891, 0.8051, 0.7133], ["B", 0.927, 0.8384, 0.9519], ["B", 0.6714, 0.7648, 0.7304], ["O", 0.3512, 0.5565, 0.6675], ["O", 0.8585, 0.7049, 0.968], ["In", 0.1581, 0.4075, 0.804], ["In", 0.667, 0.0655, 0.6511], ["O", 0.3452, 0.6647, 0.9639], ["In", 0.9749, 0.1763, 0.9408], ["N", 0.0785, 0.0581, 0.752], ["N", 0.4598, 0.9784, 0.9632], ["N", 0.7907, 0.1381, 0.962], ["In", 0.4881, 0.5741, 0.6347], ["O", 0.2849, 0.4551, 0.7319], ["O", 0.9103, 0.2962, 0.9102], ["N", 0.2588, 0.6335, 0.7854], ["O", 0.9969, 0.1741, 0.807], ["N", 0.4682, 0.9178, 0.7393], ["In", 0.9607, 0.8459, 0.7695], ["In", 0.8102, 0.8106, 0.651], ["In", 0.0836, 0.7636, 0.8496], ["In", 0.936, 0.1366, 0.7622], ["O", 0.8081, 0.8627, 0.7374], ["O", 0.8955, 0.1684, 0.7201], ["N", 0.3992, 0.1046, 0.7407], ["In", 0.0195, 0.1689, 0.6444], ["B", 0.3971, 0.0921, 0.6358], ["O", 0.8599, 0.7553, 0.8578], ["In", 0.7159, 0.5129, 0.7588], ["O", 0.5651, 0.814, 0.7954], ["N", 0.6461, 0.5908, 0.6658]]}, "structure_after_r2scan": {"lattice_angstrom": [[9.228, 5.328, 0.0], [-9.228, 5.328, 0.0], [0.0, 0.0, 46.969]], "sites_fractional": [["Si", 0.9966, 0.498, 0.5846], ["Si", 0.166, 0.8335, 0.5763], ["Si", 0.9969, 0.9988, 0.5843], ["Si", 0.1653, 0.3333, 0.5843], ["Si", 0.3329, 0.6689, 0.5839], ["Si", 0.3287, 0.1628, 0.5832], ["Si", 0.4993, 0.4989, 0.578], ["Si", 0.6639, 0.8347, 0.5845], ["Si", 0.4972, 0.0055, 0.587], ["Si", 0.6668, 0.3355, 0.584], ["Si", 0.8354, 0.6638, 0.5847], ["Si", 0.8315, 0.1665, 0.5841], ["C", 0.1655, 0.6655, 0.5702], ["C", 0.3327, 0.9997, 0.5693], ["C", 0.1643, 0.1659, 0.5706], ["C", 0.3323, 0.5012, 0.57], ["C", 0.4985, 0.8369, 0.5715], ["C", 0.4964, 0.3307, 0.5698], ["C", 0.6682, 0.6676, 0.5708], ["C", 0.8309, 0.9982, 0.5703], ["C", 0.6647, 0.1671, 0.5708], ["C", 0.8333, 0.5003, 0.5699], ["C", 0.9982, 0.8327, 0.5701], ["C", 0.9996, 0.3336, 0.5704], ["Si", 0.1666, 0.6661, 0.5294], ["Si", 0.334, 0.0001, 0.5292], ["Si", 0.1655, 0.1665, 0.5304], ["Si", 0.3333, 0.5, 0.5294], ["Si", 0.5004, 0.8352, 0.5309], ["Si", 0.4992, 0.3327, 0.5295], ["Si", 0.667, 0.6666, 0.5298], ["Si", 0.8326, 0.0001, 0.5304], ["Si", 0.6667, 0.1663, 0.5308], ["Si", 0.8334, 0.4994, 0.5302], ["Si", 0.9993, 0.8332, 0.5294], ["Si", 0.999, 0.3327, 0.5305], ["C", 0.1667, 0.5, 0.5166], ["C", 0.3333, 0.8333, 0.5166], ["C", 0.1667, 1.0, 0.5166], ["C", 0.3333, 0.3333, 0.5166], ["C", 0.5, 0.6667, 0.5166], ["C", 0.5, 0.1667, 0.5166], ["C", 0.6667, 0.5, 0.5166], ["C", 0.8333, 0.8333, 0.5166], ["C", 0.6667, 1.0, 0.5166], ["C", 0.8333, 0.3333, 0.5166], ["C", 0.0, 0.6667, 0.5166], ["C", 0.0, 0.1667, 0.5166], ["Si", 0.1667, 0.5, 0.4762], ["Si", 0.3333, 0.8333, 0.4762], ["Si", 0.1667, 1.0, 0.4762], ["Si", 0.3333, 0.3333, 0.4762], ["Si", 0.5, 0.6667, 0.4762], ["Si", 0.5, 0.1667, 0.4762], ["Si", 0.6667, 0.5, 0.4762], ["Si", 0.8333, 0.8333, 0.4762], ["Si", 0.6667, 1.0, 0.4762], ["Si", 0.8333, 0.3333, 0.4762], ["Si", 0.0, 0.6667, 0.4762], ["Si", 0.0, 0.1667, 0.4762], ["C", 0.1667, 0.6667, 0.4628], ["C", 0.3333, 0.0, 0.4628], ["C", 0.1667, 0.1667, 0.4628], ["C", 0.3333, 0.5, 0.4628], ["C", 0.5, 0.8333, 0.4628], ["C", 0.5, 0.3333, 0.4628], ["C", 0.6667, 0.6667, 0.4628], ["C", 0.8333, 0.0, 0.4628], ["C", 0.6667, 0.1667, 0.4628], ["C", 0.8333, 0.5, 0.4628], ["C", 0.0, 0.8333, 0.4628], ["C", 0.0, 0.3333, 0.4628], ["Si", 0.1667, 0.6667, 0.4226], ["Si", 0.3333, 0.0, 0.4226], ["Si", 0.1667, 0.1667, 0.4226], ["Si", 0.3333, 0.5, 0.4226], ["Si", 0.5, 0.8333, 0.4226], ["Si", 0.5, 0.3333, 0.4226], ["Si", 0.6667, 0.6667, 0.4226], ["Si", 0.8333, 0.0, 0.4226], ["Si", 0.6667, 0.1667, 0.4226], ["Si", 0.8333, 0.5, 0.4226], ["Si", 0.0, 0.8333, 0.4226], ["Si", 0.0, 0.3333, 0.4226], ["C", 1.0, 0.5, 0.4093], ["C", 0.1667, 0.8333, 0.4093], ["C", 0.0, 0.0, 0.4093], ["C", 0.1667, 0.3333, 0.4093], ["C", 0.3333, 0.6667, 0.4093], ["C", 0.3333, 0.1667, 0.4093], ["C", 0.5, 0.5, 0.4093], ["C", 0.6667, 0.8333, 0.4093], ["C", 0.5, 1.0, 0.4093], ["C", 0.6667, 0.3333, 0.4093], ["C", 0.8333, 0.6667, 0.4093], ["C", 0.8333, 0.1667, 0.4093], ["Si", 1.0, 0.5, 0.369], ["Si", 0.1667, 0.8333, 0.369], ["Si", 0.0, 0.0, 0.369], ["Si", 0.1667, 0.3333, 0.369], ["Si", 0.3333, 0.6667, 0.369], ["Si", 0.3333, 0.1667, 0.369], ["Si", 0.5, 0.5, 0.369], ["Si", 0.6667, 0.8333, 0.369], ["Si", 0.5, 1.0, 0.369], ["Si", 0.6667, 0.3333, 0.369], ["Si", 0.8333, 0.6667, 0.369], ["Si", 0.8333, 0.1667, 0.369], ["C", 0.1667, 0.6667, 0.3556], ["C", 0.3333, 0.0, 0.3556], ["C", 0.1667, 0.1667, 0.3556], ["C", 0.3333, 0.5, 0.3556], ["C", 0.5, 0.8333, 0.3556], ["C", 0.5, 0.3333, 0.3556], ["C", 0.6667, 0.6667, 0.3556], ["C", 0.8333, 0.0, 0.3556], ["C", 0.6667, 0.1667, 0.3556], ["C", 0.8333, 0.5, 0.3556], ["C", 0.0, 0.8333, 0.3556], ["C", 0.0, 0.3333, 0.3556], ["H", 0.1667, 0.6667, 0.3328], ["H", 0.3333, 0.0, 0.3328], ["H", 0.1667, 0.1667, 0.3328], ["H", 0.3333, 0.5, 0.3328], ["H", 0.5, 0.8333, 0.3328], ["H", 0.5, 0.3333, 0.3328], ["H", 0.6667, 0.6667, 0.3328], ["H", 0.8333, 0.0, 0.3328], ["H", 0.6667, 0.1667, 0.3328], ["H", 0.8333, 0.5, 0.3328], ["H", 0.0, 0.8333, 0.3328], ["H", 0.0, 0.3333, 0.3328], ["Si", 0.0014, 0.5007, 0.9972], ["Si", 0.1712, 0.8361, 0.0013], ["Si", 0.9986, 0.9951, 0.0014], ["Si", 0.1632, 0.3303, 0.9994], ["Si", 0.3343, 0.6634, 0.999], ["Si", 0.3384, 0.1688, 0.0002], ["Si", 0.5027, 0.5012, 0.0002], ["Si", 0.6695, 0.8314, 0.9999], ["Si", 0.4942, 0.9952, 0.9997], ["Si", 0.6676, 0.338, 0.0006], ["Si", 0.8384, 0.6707, 0.0037], ["Si", 0.8241, 0.1621, 0.9983], ["C", 0.1684, 0.6663, 0.0122], ["C", 0.3341, 0.0021, 0.0143], ["C", 0.1671, 0.1647, 0.0122], ["C", 0.3324, 0.4968, 0.0127], ["C", 0.5014, 0.8315, 0.0129], ["C", 0.5008, 0.3353, 0.0138], ["C", 0.6682, 0.666, 0.0143], ["C", 0.8341, 0.0, 0.0132], ["C", 0.6617, 0.1661, 0.0126], ["C", 0.837, 0.5019, 0.0134], ["C", 0.005, 0.8348, 0.015], ["C", 0.9966, 0.3314, 0.0119], ["Si", 0.1669, 0.666, 0.053], ["Si", 0.3339, 0.0006, 0.0539], ["Si", 0.1666, 0.1662, 0.0532], ["Si", 0.3329, 0.4993, 0.0532], ["Si", 0.5002, 0.833, 0.0532], ["Si", 0.5, 0.3335, 0.0537], ["Si", 0.6662, 0.6663, 0.0541], ["Si", 0.8334, 0.0004, 0.0534], ["Si", 0.6655, 0.1663, 0.0531], ["Si", 0.8344, 0.4999, 0.0536], ["Si", 0.0013, 0.8339, 0.0545], ["Si", 0.9991, 0.333, 0.0526], ["C", 0.1667, 0.5, 0.0669], ["C", 0.3333, 0.8333, 0.0669], ["C", 0.1667, 1.0, 0.0669], ["C", 0.3333, 0.3333, 0.0669], ["C", 0.5, 0.6667, 0.0669], ["C", 0.5, 0.1667, 0.0669], ["C", 0.6667, 0.5, 0.0669], ["C", 0.8333, 0.8333, 0.0669], ["C", 0.6667, 1.0, 0.0669], ["C", 0.8333, 0.3333, 0.0669], ["C", 0.0, 0.6667, 0.0669], ["C", 0.0, 0.1667, 0.0669], ["Si", 0.1667, 0.5, 0.1072], ["Si", 0.3333, 0.8333, 0.1072], ["Si", 0.1667, 1.0, 0.1072], ["Si", 0.3333, 0.3333, 0.1072], ["Si", 0.5, 0.6667, 0.1072], ["Si", 0.5, 0.1667, 0.1072], ["Si", 0.6667, 0.5, 0.1072], ["Si", 0.8333, 0.8333, 0.1072], ["Si", 0.6667, 1.0, 0.1072], ["Si", 0.8333, 0.3333, 0.1072], ["Si", 0.0, 0.6667, 0.1072], ["Si", 0.0, 0.1667, 0.1072], ["C", 0.1667, 0.6667, 0.1206], ["C", 0.3333, 0.0, 0.1206], ["C", 0.1667, 0.1667, 0.1206], ["C", 0.3333, 0.5, 0.1206], ["C", 0.5, 0.8333, 0.1206], ["C", 0.5, 0.3333, 0.1206], ["C", 0.6667, 0.6667, 0.1206], ["C", 0.8333, 0.0, 0.1206], ["C", 0.6667, 0.1667, 0.1206], ["C", 0.8333, 0.5, 0.1206], ["C", 0.0, 0.8333, 0.1206], ["C", 0.0, 0.3333, 0.1206], ["Si", 0.1667, 0.6667, 0.1608], ["Si", 0.3333, 0.0, 0.1608], ["Si", 0.1667, 0.1667, 0.1608], ["Si", 0.3333, 0.5, 0.1608], ["Si", 0.5, 0.8333, 0.1608], ["Si", 0.5, 0.3333, 0.1608], ["Si", 0.6667, 0.6667, 0.1608], ["Si", 0.8333, 0.0, 0.1608], ["Si", 0.6667, 0.1667, 0.1608], ["Si", 0.8333, 0.5, 0.1608], ["Si", 0.0, 0.8333, 0.1608], ["Si", 0.0, 0.3333, 0.1608], ["C", 1.0, 0.5, 0.1741], ["C", 0.1667, 0.8333, 0.1741], ["C", 0.0, 0.0, 0.1741], ["C", 0.1667, 0.3333, 0.1741], ["C", 0.3333, 0.6667, 0.1741], ["C", 0.3333, 0.1667, 0.1741], ["C", 0.5, 0.5, 0.1741], ["C", 0.6667, 0.8333, 0.1741], ["C", 0.5, 1.0, 0.1741], ["C", 0.6667, 0.3333, 0.1741], ["C", 0.8333, 0.6667, 0.1741], ["C", 0.8333, 0.1667, 0.1741], ["Si", 1.0, 0.5, 0.2144], ["Si", 0.1667, 0.8333, 0.2144], ["Si", 0.0, 0.0, 0.2144], ["Si", 0.1667, 0.3333, 0.2144], ["Si", 0.3333, 0.6667, 0.2144], ["Si", 0.3333, 0.1667, 0.2144], ["Si", 0.5, 0.5, 0.2144], ["Si", 0.6667, 0.8333, 0.2144], ["Si", 0.5, 1.0, 0.2144], ["Si", 0.6667, 0.3333, 0.2144], ["Si", 0.8333, 0.6667, 0.2144], ["Si", 0.8333, 0.1667, 0.2144], ["C", 0.1667, 0.6667, 0.2279], ["C", 0.3333, 0.0, 0.2279], ["C", 0.1667, 0.1667, 0.2279], ["C", 0.3333, 0.5, 0.2279], ["C", 0.5, 0.8333, 0.2279], ["C", 0.5, 0.3333, 0.2279], ["C", 0.6667, 0.6667, 0.2279], ["C", 0.8333, 0.0, 0.2279], ["C", 0.6667, 0.1667, 0.2279], ["C", 0.8333, 0.5, 0.2279], ["C", 0.0, 0.8333, 0.2279], ["C", 0.0, 0.3333, 0.2279], ["H", 0.1667, 0.6667, 0.2506], ["H", 0.3333, 0.0, 0.2506], ["H", 0.1667, 0.1667, 0.2506], ["H", 0.3333, 0.5, 0.2506], ["H", 0.5, 0.8333, 0.2506], ["H", 0.5, 0.3333, 0.2506], ["H", 0.6667, 0.6667, 0.2506], ["H", 0.8333, 0.0, 0.2506], ["H", 0.6667, 0.1667, 0.2506], ["H", 0.8333, 0.5, 0.2506], ["H", 0.0, 0.8333, 0.2506], ["H", 0.0, 0.3333, 0.2506], ["In", 0.7677, 0.4803, 0.6501], ["O", 0.7123, 0.2696, 0.6702], ["In", 0.1173, 0.641, 0.7594], ["O", 0.2136, 0.828, 0.73], ["In", 0.5216, 0.1774, 0.6976], ["N", 0.3494, 0.3852, 0.7887], ["O", 0.494, 0.5853, 0.8453], ["O", 0.9295, 0.5158, 0.853], ["O", 0.476, 0.6791, 0.9122], ["O", 0.0971, 0.7156, 0.8968], ["O", 0.2061, 0.9614, 0.8838], ["O", 0.9897, 0.9867, 0.6186], ["B", 0.9139, 0.0661, 0.8267], ["O", 0.3612, 0.3018, 0.9236], ["O", 0.8292, 0.002, 0.6656], ["In", 0.6994, 0.5441, 0.9406], ["In", 0.4398, 0.5012, 0.7001], ["B", 0.2023, 0.8569, 0.9017], ["O", 0.9642, 0.5556, 0.6751], ["In", 0.3334, 0.478, 0.9378], ["N", 0.3623, 0.095, 0.6645], ["O", 0.0877, 0.4963, 0.7224], ["O", 0.1958, 0.4756, 0.9051], ["O", 0.9094, 0.8037, 0.9248], ["O", 0.7068, 0.3173, 0.7273], ["B", 0.313, 0.9082, 0.9515], ["O", 0.9993, 0.5097, 0.6186], ["B", 0.61, 0.7071, 0.9006], ["O", 0.8358, 0.273, 0.8368], ["O", 0.3057, 0.8905, 0.9224], ["O", 0.6327, 0.5896, 0.9019], ["N", 0.9326, 0.6443, 0.7466], ["In", 0.7176, 0.2443, 0.9346], ["B", 0.3549, 0.9386, 0.7355], ["O", 0.1837, 0.8553, 0.9661], ["O", 0.0603, 0.3516, 0.762], ["In", 0.0182, 0.7176, 0.7048], ["N", 0.5873, 0.5931, 0.7367], ["O", 0.9989, 0.5033, 0.9628], ["N", 0.345, 0.1272, 0.8101], ["In", 0.0238, 0.5134, 0.9186], ["O", 0.652, 0.8212, 0.6193], ["O", 0.7701, 0.9592, 0.8214], ["O", 0.3282, 0.1416, 0.6169], ["In", 0.6876, 0.7299, 0.8256], ["O", 0.9505, 0.8389, 0.6844], ["O", 0.6505, 0.3153, 0.7849], ["In", 0.9635, 0.0205, 0.7052], ["O", 0.5573, 0.9827, 0.6898], ["O", 0.2793, 0.3056, 0.8645], ["N", 0.0974, 0.4203, 0.8453], ["In", 0.7396, 0.5081, 0.8723], ["O", 0.1598, 0.3236, 0.9642], ["B", 0.2483, 0.9881, 0.8117], ["O", 0.6744, 0.8182, 0.9654], ["O", 0.9858, 0.9673, 0.9657], ["In", 0.6087, 0.1373, 0.7571], ["O", 0.1752, 0.3421, 0.6185], ["In", 0.1385, 0.5187, 0.651], ["In", 0.3619, 0.802, 0.8114], ["B", 0.6556, 0.955, 0.8011], ["O", 0.7746, 0.6718, 0.7928], ["O", 0.5581, 0.9994, 0.8151], ["In", 0.418, 0.3549, 0.8282], ["O", 0.7008, 0.8427, 0.8922], ["In", 0.0666, 0.2596, 0.8764], ["In", 0.3106, 0.5722, 0.866], ["O", 0.5119, 0.507, 0.965], ["In", 0.4315, 0.5919, 0.7671], ["O", 0.0471, 0.1075, 0.907], ["O", 0.6559, 0.3474, 0.6173], ["N", 0.4803, 0.0228, 0.623], ["O", 0.8463, 0.6715, 0.619], ["B", 0.95, 0.4016, 0.8445], ["O", 0.3242, 0.6541, 0.6183], ["B", 0.1417, 0.4228, 0.7375], ["In", 0.886, 0.334, 0.7011], ["In", 0.29, 0.1783, 0.7658], ["O", 0.6721, 0.3604, 0.966], ["O", 0.2954, 0.7498, 0.8535], ["O", 0.3922, 0.2888, 0.6939], ["In", 0.6248, 0.2167, 0.8247], ["O", 0.8347, 0.162, 0.6184], ["In", 0.5244, 0.8401, 0.9429], ["B", 0.5401, 0.8936, 0.7125], ["O", 0.7252, 0.0538, 0.778], ["B", 0.4109, 0.226, 0.9391], ["O", 0.0185, 0.3231, 0.6697], ["O", 0.357, 0.1728, 0.9655], ["B", 0.2948, 0.1735, 0.6762], ["N", 0.5593, 0.3175, 0.8558], ["O", 0.4993, 0.1919, 0.9226], ["O", 0.7983, 0.4626, 0.9135], ["In", 0.9212, 0.9076, 0.8862], ["O", 0.9667, 0.0605, 0.8528], ["N", 0.162, 0.8418, 0.8099], ["In", 0.3718, 0.1952, 0.8842], ["O", 0.1525, 0.1398, 0.6753], ["O", 0.5844, 0.7891, 0.7103], ["B", 0.923, 0.8325, 0.9522], ["B", 0.6626, 0.7479, 0.7284], ["O", 0.3365, 0.5703, 0.671], ["O", 0.8571, 0.7003, 0.9685], ["In", 0.1572, 0.3904, 0.8033], ["In", 0.6668, 0.0633, 0.6503], ["O", 0.341, 0.6536, 0.964], ["In", 0.9712, 0.1641, 0.9407], ["N", 0.0705, 0.0428, 0.7509], ["N", 0.4556, 0.967, 0.9635], ["N", 0.7931, 0.1381, 0.9625], ["In", 0.4796, 0.6122, 0.6383], ["O", 0.2732, 0.4368, 0.7327], ["O", 0.9096, 0.2824, 0.9097], ["N", 0.2583, 0.6175, 0.7857], ["O", 0.9991, 0.1569, 0.8061], ["N", 0.472, 0.9065, 0.7379], ["In", 0.9447, 0.8288, 0.767], ["In", 0.8165, 0.8103, 0.6491], ["In", 0.0833, 0.7387, 0.8499], ["In", 0.9292, 0.1225, 0.7621], ["O", 0.7968, 0.8481, 0.7367], ["O", 0.8804, 0.151, 0.7204], ["N", 0.3999, 0.092, 0.7402], ["In", 0.0213, 0.1679, 0.6443], ["B", 0.393, 0.0836, 0.6356], ["O", 0.8633, 0.732, 0.857], ["In", 0.7124, 0.4953, 0.7575], ["O", 0.5655, 0.7963, 0.7962], ["N", 0.6323, 0.5857, 0.6624]]}, "definitions": "The barrier for holes is the channel's valence edge less the insulator's, and that for electrons is the insulator's conduction edge less the channel's. By our own rule, the glass's valence edge passes over one filled level for every 20 anions, which in oxides usually puts it 0.2 to 0.7 eV under the highest, and with nitrogen can put it further. Its conduction edge passes over up to as many empty levels that are spread over fewer than ten atoms.", "notes_on_the_results": {"known_limit": "Against 12 measured cases on GaN and SiC, ten of this method's conduction edges were within about 0.8 eV, as often high as low. MgO's was about 3 eV too low, and that of an oxide of Al and Ti 1.5 eV too high. So a change in the barrier for electrons between insulators was no better than predicting none. "}, "run_times": ["r²SCAN and HSE06 on the channel's crystal (8 atoms): 8 s on 16 vCPUs (Intel Xeon).", "melt, quench and vibrations of the glass with PET-MAD, 6 runs (125 atoms): 2,377 to 2,648 s each on 4 vCPUs (AMD EPYC).", "r²SCAN relaxation of the glass in the DFT code, 6 runs (125 atoms): 367 to 990 s each on 16 vCPUs (AMD EPYC, Intel Xeon).", "levels of the glass in the DFT code, once with HSE06 and twice with dielectric-dependent PBE0, 5 runs (125 atoms): 336 to 1,055 s each on 16 vCPUs (AMD EPYC, Intel Xeon).", "melt and quench of the insulator on the channel with PET-MAD, 10 runs (297 atoms): 1,058 to 1,711 s each on 16 vCPUs (AMD EPYC, Intel Xeon).", "r²SCAN relaxation of the stack in the DFT code, 10 runs (393 atoms): 274 to 633 s each on 16 vCPUs (AMD EPYC, Intel Xeon)."]}